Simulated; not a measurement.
{"formula": "C17H12O3S", "space_group": "P2_1", "property": "band gap", "method": {"name": "HSE06, without phonons or spin–orbit coupling, but for the values that name the coupling", "program": "dft", "known_error": ""}, "notes": ["HSE06's band edges were sought on its k-mesh, at points where the ground state's bands lie at or near their edges, and where its own levels pointed to a narrower gap. So a place that symmetry doesn't fix is usually taken from those bands, and is only rough.", "Coordinates of k are in the reciprocal axes of the conventional cell."], "values": {"band_gap_eV": 1.8, "gap_type": "indirect", "valence_top_at": "Γ", "conduction_bottom_at": "near k = (0.01, 0.41, −0.03)", "least_direct_gap_eV": 1.93, "least_direct_gap_at": "near k = (0, 0.4, 0)", "band_gap_with_spin_orbit_eV": 1.8}, "structure": {"cell": {"a": 10.794, "b": 5.38, "c": 11.258, "beta": 100.22}, "sites": [["C", "2a", 0.0212, 0.0132, 0.2599], ["C", "2a", 0.0783, 0.3605, 0.7006], ["C", "2a", 0.1164, 0.4337, 0.5854], ["C", "2a", 0.1357, 0.1653, 0.7657], ["C", "2a", 0.2115, 0.2821, 0.5392], ["C", "2a", 0.2244, 0, 0.7166], ["C", "2a", 0.238, 0.0363, 0.9992], ["C", "2a", 0.2507, 0.3523, 0.4329], ["C", "2a", 0.2568, 0.8257, 0.0725], ["C", "2a", 0.262, 0.0699, 0.6014], ["C", "2a", 0.3328, 0.2148, 0.0066], ["C", "2a", 0.3384, 0.2094, 0.3873], ["C", "2a", 0.3503, 0.9276, 0.5552], ["C", "2a", 0.369, 0.7953, 0.1527], ["C", "2a", 0.3882, -0.0035, 0.4483], ["C", "2a", 0.4464, 0.1822, 0.0847], ["C", "2a", 0.4645, 0.9724, 0.1588], ["H", "2a", 0.0068, 1.0268, 0.1617], ["H", "2a", 0.0241, 0.197, 0.3006], ["H", "2a", 0.1137, 0.9279, 0.2902], ["H", "2a", 0.1839, 0.6852, 0.0659], ["H", "2a", 0.2101, 0.5179, 0.3867], ["H", "2a", 0.3176, 0.3803, 0.9511], ["H", "2a", 0.3671, 0.2608, 0.3032], ["H", "2a", 0.3692, 0.5731, 0.7639], ["H", "2a", 0.3852, 0.6327, 0.2101], ["H", "2a", 0.3892, 0.7625, 0.6028], ["H", "2a", 0.457, 0.8855, 0.4127], ["H", "2a", 0.4796, 0.8203, 0.9106], ["O", "2a", 0.074, 0.6227, 0.5326], ["O", "2a", 0.2625, 0.8072, 0.7698], ["O", "2a", 0.4281, 0.4342, 0.7613], ["S", "2a", 0.0912, 0.0833, 0.9034]], "relaxed_in": "r²SCAN+rVV10", "starting_structure": "a measured one from the Crystallography Open Database"}, "ground_state": {"method": "r²SCAN+rVV10", "program": "dft", "energy_above_hull_meV_per_atom": 214, "band_gap_eV": 1.09, "magnetic_order": "none"}, "notes_on_the_results": {"notes": ["Spin–orbit coupling doesn't change the gap in r²SCAN on this structure, and so is taken not to change HSE06's."]}, "run_times": {"this_property": ["HSE06 single point with band energies (66 atoms, 30 k-points, bands at 11 k-points): 2.6 min on 32 vCPUs (Intel Xeon).", "r²SCAN single point, 2 runs (66 atoms): 14 s (16 k-points) and 38 s (72 k-points) on 16 vCPUs (Intel Xeon).", "r²SCAN single point with band energies, 3 runs (66 atoms, 16 k-points): from 48 s (bands at 52 k-points) to 63 s (bands at 61 k-points) on 16 vCPUs (Intel Xeon), summing to 2.7 min.", "r²SCAN+SOC single point with band energies (66 atoms, 16 k-points, with a search for the band edges over many further k-points): 6.3 min on 16 vCPUs (Intel Xeon).", "Together these used 4.0 vCPU-hours.", "Of these, the runs added for a study of the band edges with spin–orbit coupling (methods run: r²SCAN, r²SCAN+SOC) used 2.6 vCPU-hours.", "A calculation may also rest on runs that weren't added for it."]}}